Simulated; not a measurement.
{"formula": "MnRh2IrO8", "space_group": "Cmmm", "property": "magnetic moments under pressure", "method": {"name": "r²SCAN+U (U = 1.7 eV on Mn), from cells of slightly less and more volume with the shape and atoms relaxed, at 0 K", "program": "dft", "known_error": "In our tests of r²SCAN on three strongly magnetic metals, the net moment's fall with pressure was within 12% of the measured one in two of them, but three times too small in YFe₂, and in 29 crystals whose d ln m/d ln V was 1 or more, another meta-GGA found no magnetic order in half, and typically differed by a factor of two in the rest."}, "notes": ["The values leave out spin–orbit coupling.", "The remaining notes are on the crystal's structure and ground state.", "r²SCAN+U can choose the wrong magnetic order, or give one to a crystal that really has none."], "caution": "The crystal's structure or ground state is in some doubt; see the notes after the results.", "values": {"log_moment_slope_with_log_volume": 1.67, "hydrostatic_bulk_modulus_GPa": 255}, "structure": {"cell": {"a": 6.317, "b": 6.342, "c": 6.104}, "sites": [["Mn", "2a", 0, 0, 0], ["Rh", "4l", 0, 0.5, 0.247], ["Ir", "2d", 0, 0, 0.5], ["O", "4g", 0.3004, 0, 0], ["O", "4h", 0.3023, 0, 0.5], ["O", "8n", 0, 0.1896, 0.2432]], "relaxed_in": "r²SCAN+U (U = 1.7 eV on Mn)", "starting_structure": "a calculated one from the Alexandria database"}, "ground_state": {"method": "r²SCAN+U", "program": "dft", "energy_above_hull_meV_per_atom": 20, "magnetic_order": "ferrimagnetic"}, "notes_on_the_results": {"notes": ["With 2% less and more volume (steps of 0.02 in ln V), and the shape and atoms relaxed, in the same magnetic order, the pressure changes by +5.37 and −4.83 GPa, which is a bulk modulus of 255 GPa. Each 1% of volume changes a by 0.39%, b by 0.41% and c by 0.20%.", "The integral of the spin density's size, which is 0.39 μB per atom, changes by −3.05% when squeezed and by +3.63% when stretched, so d ln m/d ln V is 1.67. The net moment changes by +0.048 and −0.055 μB per formula unit.", "The remaining notes are on the crystal's structure and ground state.", "The crystal comes out as a metal with its U, which suits insulators: a U favours moments, and an order of charges or orbitals that would open a gap can be missed."]}, "run_times": {"this_property": ["r²SCAN+U relaxation in a fixed cell, 6 runs (12 atoms, 720 k-points, spin-polarised): from 25 s (3 steps) to 37 s (4 steps) on 16 vCPUs (AMD EPYC), summing to 3.1 min."]}}